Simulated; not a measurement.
{"film": "amorphous In–Ga–Zn oxide (In:Ga:Zn = 1:3:2)", "defect": "one H in an oxygen vacancy", "method": "Plane-wave PAW DFT in VASP 6.6.1, with the potentials In_d, Ga_d_GW, Zn, O and H, at 450 eV, in a periodic amorphous cell of about 72 metal atoms, made self-consistent at the one k-point (¼, ¼, ¼). Each run begins with a rough one in PBEsol, which in a charged cell gives a BRMIX warning, as it starts from neutral atoms. Every run is a single point at a structure that r²SCAN relaxed in our DFT code, in a cell that a learned potential had quenched. A defect's structure is a minimum from a search about one site. It needn't be the lowest there, nor its charge the stable one. The cell has one defect for about 100 O, and a uniform background cancels any charge. Its O are matched to the perfect film's by the least movement, which also names any vacant site, and a distance from the defect is from the nearest of that site and its H. r²SCAN and LAK are meta-GGAs, and HSE06 is a screened hybrid. A shift is a core electron's binding energy, as XPS sees it, less its element's mean in the perfect cell. An initial-state shift has no hole, and is that of the depth of r²SCAN's 1s level, for the metals too. A shift with the hole comes from the cost in total energy of taking an electron from one atom's O 1s, In 3d, Ga 2p or Zn 2p shell and out of the cell, while the valence electrons relax, without spin, and the atoms and the other core electrons are held. That cost less the 1s level's depth is set against its mean over eight O, or two atoms of that metal, drawn at random from the perfect cell, and the difference is added to the initial-state shift. A defect's cell is aligned with the perfect one on the levels of the half of the atoms that lie furthest from the defect. The atoms described are any hydroxyl's O, the nearest metal to any H on metal and, where electrons are trapped, the nearby metal or pair of metals whose spheres gain most s electrons in r²SCAN. Beside an H, those must also match the metals that hold the electrons in our DFT code. If that leaves no O or no metal, the most changed one is added, which is that within 4 Å whose 1s level the defect moves most, up or down. In, Ga and Zn count as bonded to O within 2.65, 2.35 and 2.5 Å, and to H within 2.45, 2.2 and 2.25, and H to O within 1.3.", "film's_making": "The film is modelled by 8 cubic, periodic and stoichiometric cells of 168 atoms, with no surface and no hydrogen of their own. A learned potential cooled each from a melt, at 10 K/ps from 1,900 to 700 K, at no pressure. r²SCAN relaxed the cells to zero pressure, though a cube keeps a shear stress of about 1 GPa, and aged them: it put a vacancy (neutral, and +2) or a proton at each O, or a hydride beside each metal atom, relaxed, undid that and relaxed again, and kept any form that was over 0.04 eV lower with no O–O or metal–metal bond. A wider search can still find lower ones. A sputtered or ALD film isn't made so, and its structure may differ.", "known_errors": "An initial-state shift can have the wrong sign beside a defect: in our first 450 or so defects, r²SCAN's hole added 0.4 to 1.0 eV at a hydroxyl, and took 0.3 to 1.0 eV from a metal with trapped electrons, 0.2 ± 0.1 from a hydride's metal and 0.1 ± 0.2 from an O beside a vacancy. Beside a charged defect that was alone, with no free carriers, the shifts would be roughly 0.2 eV higher for each positive charge and lower for each negative one, which can be 100% of them, and that isn't added. The few drawn atoms leave the zero of the shifts with a hole unsure by about 0.04 eV, or 8% of a shift of 0.5 eV. In five defects' cells, a cutoff of 600 eV or four k-points moved r²SCAN's shifts by at most 0.01 eV, or 2% of their mean size. Between gases, such shifts were within about 5% of those of PySCF with all electrons, though each metal had only two or three gases. No larger cell was tried, and no second code has repeated a film.", "lab_check": "Against hydroxyls' measured O 1s shifts in eight crystalline hydroxides and oxyhydroxides, r²SCAN's were 14% (0.16 eV) off on average, mostly too small, which passes our bar of 25%. LAK's and HSE06's were 12% off. In amorphous InGaZnO₄, ZnGa₂O₄ and ZnAl₂O₄, seven separations of O 1s from a metal's line, less the same in that metal's own oxide, were 92% (0.23 eV) off in r²SCAN, which misses that bar, though the sources themselves scatter by 0.1 to 0.3 eV. The shifts of metal–metal bonds in GaSe and InSe had the right sign and were 33% too small, but are too few for a test. No shift at a vacancy or a hydride was checked.", "series": "XPS shifts: single H atoms in oxygen vacancies in amorphous In–Ga–Zn oxide (In:Ga:Zn = 1:3:2)", "cell": {"name": "cell 5, site 165", "atoms_with_no_defect": "In12 Ga36 Zn24 O96", "side_Å": 12.89, "film's_density_g/cm³": 5.48}, "charge": "+1", "hydrogen_is": "H on metal", "metals_about_the_vacant_site_in_the_perfect_film": "Ga2Zn", "atoms_within_4_Å_of_the_defect_or_described_below,_by_their_numbers_in_this_cell,_xyz_in_Å": "the vacant site: 0.22 -0.01 -0.32; H 167: 0.00 0.00 0.00; Ga 44: -1.65 0.36 -0.33; Zn 58: 0.94 -0.27 1.47; Ga 36: 1.33 -1.28 -2.05; O 140: 1.21 -2.59 -0.89; O 144: -2.50 0.40 1.29; O 142: -2.38 -0.92 -1.53; O 153: -1.97 1.86 -1.27; O 152: -0.12 -1.27 2.82; O 77: 0.16 -0.89 -3.36; O 132: 2.09 1.09 2.25; O 130: 2.73 -0.30 -2.53; O 76: 2.41 -1.55 1.81; Zn 71: -1.96 -0.46 2.95; Ga 41: -1.55 -1.61 -3.14; O 114: 1.27 2.29 -3.04; O 111: -1.55 3.25 1.27; Zn 63: -1.39 3.56 -0.57", "atoms": [{"line": "O 1s of atom 140", "is": "the most changed O within 4 Å", "neighbours_(and_how_many_O_each_metal_has)": "Ga at 1.75 Å (3 O), Ga at 1.86 Å (4 O)", "from_the_defect_Å": 2.83, "in_the_perfect_film": "Ga at 1.81 Å (4 O), Ga at 1.82 Å (4 O)", "moved_from_there_Å": 0.17, "initial-state_shift_in_r²SCAN_eV": 0.17, "of_which_the_change_from_the_perfect_film_eV": 0.97, "shift_with_the_hole_eV": {"r²SCAN": 0.22, "LAK": 0.27, "HSE06": 0.28}}, {"line": "Ga 2p of atom 44", "is": "the nearest metal to an H on metal", "neighbours": "O at 1.80, 1.83 and 1.90 Å; H at 1.72 Å; nearest metal Ga at 3.16 Å", "from_the_defect_Å": 1.72, "in_the_perfect_film": "O at 1.81, 1.85, 1.86 and 1.91 Å; nearest metal Zn at 3.20 Å", "moved_from_there_Å": 0.12, "initial-state_shift_in_r²SCAN_eV": 0.35, "of_which_the_change_from_the_perfect_film_eV": 0.65, "shift_with_the_hole_eV": {"r²SCAN": 0.15, "LAK": 0.15, "HSE06": 0.18}}], "other_atoms_within_4_Å": {"columns": "the atom (and its neighbours), its distance from the defect in Å, its initial-state shift in r²SCAN, and the change in that from the perfect film, in eV", "rows": ["Zn 58 (3 O and 1 H, was 4 O) 1.77 0.80 0.88", "Ga 36 (3 O, was 4 O) 2.42 0.97 1.22", "O 144 (InGaZn) 2.84 -0.13 0.10", "O 142 (Ga3) 2.98 0.54 0.21", "O 153 (GaZn2) 2.99 -0.50 0.21", "O 152 (InZn3) 3.10 0.08 0.17", "O 77 (Ga2Zn) 3.17 0.74 0.67", "O 132 (Ga2Zn) 3.26 -0.08 0.17", "O 130 (InGa2) 3.36 0.52 0.56", "O 76 (InGaZn2) 3.39 -0.11 0.13", "Zn 71 (4 O) 3.57 0.01 0.05", "Ga 41 (4 O) 3.69 0.14 0.29", "O 114 (In2Ga) 3.71 -0.80 0.09", "O 111 (InZn2) 3.81 -0.90 0.06", "Zn 63 (4 O) 3.87 -0.39 0.07"]}, "initial-state_shifts_in_r²SCAN_of_the_cell's_95_O": {"mean_change_from_the_perfect_film_of_the_11_within_4_Å_eV": 0.3, "greatest_eV": {"here": 1.18, "at_the_same_sites_in_the_perfect_film": 1.03}, "number_over_+0.8_eV": {"here": 2, "at_the_same_sites_in_the_perfect_film": 2}}, "rough_addition_to_the_shifts_beside_the_defect_if_it_were_alone,_with_no_background_or_free_carriers,_as_a_point_charge_in_the_film's_calculated_static_permittivity_eV": 0.23, "mean_seconds_for_one_hole_on_16_vCPUs,_with_the_last_two_starting_from_r²SCAN's_orbitals": {"the start in PBEsol": 262, "r²SCAN": 390, "LAK": 347, "HSE06": 2328}, "run_times": ["r²SCAN ground state, with core levels and field gradients, in VASP, 2 runs (168 atoms): 504 to 1,029 s each on 16 vCPUs (AMD EPYC, Intel Xeon).", "single points with a core hole in r²SCAN, then LAK, then HSE06, in VASP, 2 runs (168 atoms): 3,098 to 3,559 s each on 16 vCPUs (AMD EPYC, Intel Xeon).", "LAK ground state, with core levels and field gradients, in VASP (168 atoms): 883 s on 16 vCPUs (Intel Xeon).", "HSE06 ground state, with core levels and field gradients, in VASP (168 atoms): 4,088 s on 16 vCPUs (AMD EPYC)."]}